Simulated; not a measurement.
{"formula": "RhAgSn4", "space_group": "I4/mcm", "property": "optical response and colour of a metal", "method": {"name": "r²SCAN", "program": "dft", "known_error": "In our tests on 21 metals, its reflectance near 633 nm missed the measured one by 4 percentage points in the median, but by 19 to 28 in copper, TiN and AuAl₂, and in an earlier test by 38 in VN."}, "notes": ["The spectrum is that of independent particles, without local fields or spin–orbit coupling. The free electrons' damping isn't calculated, but taken as 0.1 eV. The transitions between bands are smeared by 0.1 eV, and their lifetimes, which would smooth peaks and dips, are left out.", "A reflectance is a flat surface's at normal incidence, and the colour is that of its mirror reflection in daylight. They and ε are means over polarisations. The film is free-standing and has that mean ε, and the sunlight is AM1.5G. The sphere is far smaller than the wavelength, and a value for a range is a mean over photon energy.", "The lowest plasmon is taken as the first energy at which ε₁ rises through zero with an ε₂ under 2, or under 5 if that zero is sharp. The strongest peak of energy loss can lie far higher. Over 8 eV ε₁ often grazes zero, so the plasmon can be many eV wide, and another zero could have counted. Its energy hasn't been tested against measurement.", "The remaining notes are on the crystal's structure and ground state.", "r²SCAN puts grey tin, the reference for Sn, about 0.1 eV per atom too far below white tin, the metal (against the real difference in Mehl et al., arXiv:2010.07168). So a metal's formation energy can be about 0.1 eV too high for each Sn atom, as our fit to measured intermetallics also finds, with a wide scatter. That changes its energy above the hull only where elemental Sn is a competing phase."], "values": {"unscreened_plasma_energy_of_free_electrons_eV": 3.41, "least_unscreened_plasma_energy_over_polarisations_eV": 2.83, "polarisation_of_plasmon_and_onset": "along c", "lowest_plasmon_eV": 13.47, "interband_onset_eV": null, "reflectance_percent": {"450 nm": 62, "550 nm": 61, "633 nm": 63, "650 nm": 64}, "permittivity_at_633_nm": {"ε1": -4.0, "ε2": 30}, "interband_ε2": {"0.5 eV": 57, "0.75 eV": 50, "1 eV": 49, "1.25 eV": 40, "1.5 eV": 41, "2 eV": 29, "3 eV": 20, "5 eV": 7.5}, "plasmonic_quality_−ε1/ε2_at_633_nm": 0.13, "colour_CIELAB": {"L*": 83, "a*": 2, "b*": 0, "C*": 2}, "sunlight_absorbed_by_an_opaque_piece_percent": 36, "daylight_through_a_10_nm_film_percent": 16, "width_of_hyperbolic_range_eV": 0.0, "absorption_of_a_small_sphere_in_water_um2_per_um3": {"400 to 700 nm": 11, "700 to 1350 nm": 3.1}, "mean_interband_ε2_from_800_to_2500_nm": 46}, "structure": {"cell": {"a": 6.712, "c": 11.57}, "sites": [["Rh", "4a", 0, 0, 0.25], ["Ag", "4c", 0, 0, 0], ["Sn", "16l", 0.1575, 0.6575, 0.1384]], "relaxed_in": "r²SCAN", "starting_structure": "a calculated one, made by putting other elements into a structure from the Materials Project or the Crystallography Open Database and relaxing it with the learned potential PET-OMat"}, "ground_state": {"method": "r²SCAN", "program": "dft", "energy_above_hull_meV_per_atom": 75, "magnetic_order": "none"}, "notes_on_the_results": {"notes": ["The free electrons' plasma energy is 3.41 eV (2.8 across c and 4.3 along c). The plasmon is given for light polarised along c, where the crystal conducts best. With the transitions between bands, the lowest plasmon lies at 13.47 eV, where that polarisation's ε₁ rises through zero and ε₂, with the free electrons' part, is 0.67.", "For light polarised along c, the ε₂ of the transitions between bands is already over 1 at 0.3 eV, the lowest energy that is looked at, so no onset is given. A clear window, in which it stays under 1 just above the plasmon, is looked for only where the plasmon lies under 5 eV.", "At 633 nm, depending on the polarisation, it reflects 61% across c and 67% along c, a contrast of 6 points.", "The absorption of a small sphere of it in water has no strong, clear peak between 0.5 and 5 eV, but rises to 62 μm² per μm³ by 5 eV. The sphere's plasmon needs ε₁ near −3.5 and a small ε₂.", "From 0.42 eV to 1.79 eV, ε₁ is negative for one polarisation and positive for another, and that is the widest of several such stretches. But to count as hyperbolic it has to be larger in size than ε₂ in both, and no such range is 0.05 eV wide. Within that stretch it comes nearest at 0.64 eV, where ε is 32 + 42i across c and −55 + 74i along c."]}, "run_times": {"this_property": ["r²SCAN single point with independent-particle optics (12 atoms, 245 k-points, 177 bands, k·p interpolation between the k-points): 1.9 min on 4 vCPUs (AMD EPYC)."]}}